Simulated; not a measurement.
{"formula": "Cs2EuMgSb2", "space_group": "P-4m2", "property": "relaxed structure and formation energy", "method": {"name": "r²SCAN+rVV10", "program": "dft"}, "notes": ["A learned potential took the relaxation's first steps, and DFT finished it. No distortion of lower symmetry was looked for, except any that an order of spins or orbitals brings, so the crystal may be unstable against one.", "The values with spin–orbit coupling rest on a further run, with no atom moved and the spins started along c. All the others leave it out.", "The hull is built from a list of measured and predicted phases of these elements, in the same method. Most of those were relaxed by a learned potential and then loosely by DFT, which in a few left the potential's cell as it was.", "Our list of phases has no other structure of this formula, so none was compared.", "r²SCAN can make the volume of a compound of divalent Eu 5% too small.", "Its gap is called direct or indirect in the zone of the magnetic cell, which is twice as large as the crystal's primitive cell and folds its bands. r²SCAN puts europium's filled 4f states too high, so the real gap may be much wider than r²SCAN's.", "Its two gaps alone don't show whether spin–orbit coupling has inverted the bands.", "With spin–orbit coupling a gap in r²SCAN+rVV10 is usually too narrow, unless the bands are inverted, so it needn't be nearer the real one than the gap without.", "r²SCAN+rVV10 can choose the wrong magnetic order, or give one to a crystal that really has none."], "values": {"formation_energy_eV_per_atom": -0.852, "energy_above_hull_meV_per_atom": 10, "cohesive_energy_eV_per_atom": 2.75, "band_gap_eV": 0.29, "gap_is_direct": false, "least_direct_gap_eV": 0.31, "density_g_per_cm3": 4.7, "volume_Å3_per_atom": 40.35, "magnetic_order": "antiferromagnetic", "kind_of_order_is_decided_in_this_method": true, "net_moment_μB_per_formula_unit": 0.0, "formation_energy_with_spin_orbit_eV_per_atom": -0.854, "band_gap_with_spin_orbit_eV": 0.09, "dimensions_of_bonding": 3, "is_polar": false, "nearest_neighbours_Å": {"Eu–Sb": 3.11, "Mg–Sb": 3.11, "Cs–Sb": 3.96}, "neighbours": {"Cs": "5 Sb (1 at 3.96 and 4 at 3.99 Å), 2 Eu at 4.14 Å, 2 Mg at 4.14 Å and 4 Cs at 4.43 Å", "Eu": "4 Sb at 3.11 Å, 4 Mg at 3.69 Å and 4 Cs at 4.14 Å", "Mg": "4 Sb at 3.11 Å, 4 Eu at 3.69 Å and 4 Cs at 4.14 Å", "Sb": "2 Eu at 3.11 Å, 2 Mg at 3.11 Å and 5 Cs (1 at 3.96 and 4 at 3.99 Å)"}, "lowest_mixture_of_other_formulas": [{"formula": "CsEuSb", "space_group": "P4/nmm", "share_of_atoms": 0.5, "formation_energy_eV_per_atom": -0.966, "structure_is_from": "Alexandria"}, {"formula": "CsMgSb", "space_group": "P4/nmm", "share_of_atoms": 0.5, "formation_energy_eV_per_atom": -0.757, "structure_is_by_analogy": true}], "energy_above_that_mixture_meV_per_atom": 10}, "structure": {"cell": {"a": 5.225, "c": 8.867}, "sites": [["Cs", "2g", 0, 0.5, 0.3622], ["Eu", "1a", 0, 0, 0], ["Mg", "1b", 0.5, 0.5, 0], ["Sb", "2g", 0, 0.5, 0.8088]], "relaxed_in": "r²SCAN+rVV10", "before_relaxation": {"source": "a calculated one from the Open Quantum Materials Database", "space_group": "P-4m2", "cell": {"a": 5.275, "c": 8.965}, "sites": [["Cs", "2g", 0, 0.5, 0.358], ["Eu", "1a", 0, 0, 0], ["Mg", "1b", 0.5, 0.5, 0], ["Sb", "2g", 0, 0.5, 0.81]]}}, "notes_on_the_results": {"notes": ["The formation energy is relative to bcc Cs, distorted bcc Eu (antiferromagnetic in r²SCAN+rVV10), hcp Mg and rhombohedral Sb."], "on_the_method": {"known_error": "On compounds with a large volume per atom in our tests, it missed measured formation enthalpies by 0.06 eV per atom and volumes by 1.7% on average. Its competing phases and elements may have used any of our builds. Put on one zero, their energies agreed within 0.13 meV per atom in nine of ten, but about one magnetic run in fifty ended in another state."}}, "run_times": {"relaxation_and_ground_state": ["The learned potential PET-OMat, first guess at the structure, which DFT may not use (6 atoms): 9 s on 4 vCPUs (Intel Xeon).", "r²SCAN+rVV10 single point, 9 runs (spin-polarised): from 15 s (6 atoms, 96 k-points, light settings) to 46 s (6 atoms, 256 k-points) on 4 vCPUs (Intel Xeon), summing to 3.5 min.", "r²SCAN+rVV10 single point (12 atoms, 54 k-points, spin-polarised, light settings): 16 s on 16 vCPUs (Intel Xeon).", "r²SCAN+rVV10 relaxation (6 atoms, 72 k-points, spin-polarised, 6 steps): 54 s on 4 vCPUs (Intel Xeon).", "r²SCAN+rVV10 relaxation, 3 runs (spin-polarised, 2 steps): from 14 s (6 atoms, 192 k-points) to 21 s (6 atoms, 150 k-points) on 16 vCPUs, summing to 52 s.", "r²SCAN+rVV10 single point with band energies, 3 runs (12 atoms, spin-polarised): from 18 s (96 k-points, bands at 14 k-points) to 39 s (96 k-points, bands at 54 k-points) on 16 vCPUs (Intel Xeon), summing to 77 s.", "r²SCAN+rVV10+SOC single point with band energies, 2 runs (12 atoms, 36 k-points): 33 s (with a search for the band edges over many further k-points) and 47 s (bands at 12 k-points) on 16 vCPUs (Intel Xeon).", "Together these used 78 vCPU-minutes."]}}